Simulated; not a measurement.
{"material": "TiGe₂ on Cd₂SeTe(110)", "family": "semiconductors under one contact", "design": {"semiconductor": "Cd2SeTe", "face": "(110)", "contact": "TiGe2"}, "name": "TiGe₂ on Cd₂SeTe(110)", "semiconductor": "Cd2SeTe", "semiconductor_face": "(110)", "contact": "TiGe2", "contact_structure": "C54", "contact_space_group": "Fddd", "spin": "none, so any magnetic order is left out", "terminating_element": null, "segregated_element": null, "method": "Periodic cells of alternating semiconductor and contact, each with two interfaces and its own orientation of the contact, which takes the strain. The learned potential PET-MAD chose each cell's endings and arrangement. Our DFT code then relaxed all but the semiconductor's middle in r²SCAN (PAW, 480 eV). A barrier joins r²SCAN's Fermi level to the bulk's HSE06 band edges through the electrostatic potential in that middle, with spin–orbit coupling in the valence edge. It and the interface energy are means of the cell's two interfaces. The interface energy is against the bulk semiconductor and the strained contact, whose strain energy is the learned potential's, at the chemical potentials given, which are in the middle of any range that is left free, and against the pure element for any added atoms. That with no reservoir has each cell at the potentials that favour it least, of those that the two crystals allow with the difference between the two mixed elements held as given. A relaxation has settled once its forces are under 0.12 eV/Å and the next step promises under 0.03 eV, or once they are under 0.35 eV/Å and two steps have gained under 0.03 eV.", "check_against_measurements": {"summary": "The calculated electron barriers were compared with 84 published values, for cleanly laid metals and a few silicides on 16 semiconductors, and their difference between two semiconductors under one contact was 0.42 eV off (root mean square), or 0.38 eV without two partly finished cases. Diamond, SiC, GaN and ZnO were then set aside, as their barriers had been 0.6 to 1.2 eV off in separate checks of changing the contact, and on the other eleven it was 0.30 eV off, against 0.58 eV for predicting none, with barriers that were 0.16 eV too low on average, and nearly 0.4 eV on ZnS, ZnTe and CdTe. The difference between two contacts on one III–V crystal was worse than predicting none, and so was that between two nitrides or other such compounds on Si or Ge. On Ge, counting a later comparison, six of the seven contacts that were calculated under 0.35 eV measure 0.49 to 0.60. The ordered alloys, InAs, GaSb, AlSb, AlP, BP, BAs, BeTe, CdSe, the polar faces of CdS, compound contacts on any of these but Si and Ge, hole barriers, interface energies and the effect of changing the face are unchecked.", "properties": {"electron barrier": {"bar": "missed, with an error in a change of 0.42 eV, against a bar of 0.40 and 1.50 for predicting no change, once two partly finished cases are counted", "least_change_taken_as_resolved": "0.45 eV"}}, "failed": {"a barrier's change between two contacts on one III–V crystal": "an error in a change of 0.22 eV, against a bar of 0.40 and 0.17 for predicting no change", "a barrier's change between two nitrides or other such compounds on Si or Ge": "an error in a change of 0.36 eV, against a bar of 0.40 and 0.26 for predicting no change"}}, "notes": ["every interface is clean and at 0 K; the search lets the outer 3 to 4 Å of each crystal mix, which for a reactive metal can take up most or all of the contact, as that may be only 11 Å thick", "the search is short and can miss the lowest arrangement, and the barriers have no image lowering or band bending", "the k-mesh is shifted to leave out the zone's centre, so states at a band's very edge aren't sampled; a negative barrier means that the Fermi level lies in the band, and its size is rough", "VASP supplied the band edges' small steps from the k-mesh to the true extrema, and the spin–orbit shift", "the two mixed elements' chemical potentials differ as the energies of formation of CdSe and CdTe do, or as nearly as the contact allows", "Cd₂SeTe is an ordered crystal, which stands for the alloy with equal parts", "a parent compound's calculated gap is 0.2 to 0.4 eV too narrow, so this crystal's is probably narrower than the real alloy's"], "caution": "Some of these results are doubtful; see the notes after them.", "electron_barrier_eV": -0.14, "hole_barrier_eV": 1.24, "hse06_band_gap_eV": 1.1, "interface_energy_J_per_m2": 0.93, "interface_energy_with_no_reservoir_J_per_m2": 1.24, "values_are": "means over the cells", "cells_without_a_result": 0, "barrier_standard_error_eV": 0.09, "barrier_standard_error_is": "from the difference between a cell's two interfaces", "chemical_potentials_against_the_elements_eV": {"Cd": -0.55, "Se": -0.95, "Te": -0.55, "Ti": -0.6, "Ge": -0.3}, "cells": [{"contact_face": "(010)", "contact_strains_percent": [2.9, 0.4], "area_angstrom2": 113.9, "formula": "Cd44Ge62Se25Te22Ti35", "electron_barrier_eV": -0.06, "hole_barrier_eV": 1.15, "interface_energy_J_per_m2": 0.81, "k_mesh": [4, 2, 1], "largest_force_eV_per_angstrom": 0.083, "relaxation_settled": true, "thickest_mixed_layer_angstrom": 0.0, "contact_atoms": 97, "contact_atoms_over_3.6_angstrom_from_the_semiconductors": 62, "structure_from_the_learned_potential": {"lattice_angstrom": [[-9.002, 0.0, 0.0], [-4.501, -12.648, 0.0], [4.679, 3.939, 39.602]], "species": ["Ge", "Ge", "Ge", "Ge", "Ge", "Ti", "Ti", "Ti", "Ti", "Ti", "Ge", "Ge", "Ge", "Ge", "Ge", "Ge", "Ge", "Ge", "Ge", "Ge", "Ti", "Ti", "Ti", "Ti", "Ti", "Te", "Te", "Cd", "Se", "Cd", "Cd", "Se", "Se", "Se", "Cd", "Te", "Te", "Cd", "Te", "Te", "Cd", "Cd", "Cd", "Se", "Cd", "Se", "Cd", "Se", "Cd", "Se", "Cd", "Cd", "Te", "Cd", "Te", "Cd", "Te", "Cd", "Te", "Se", "Cd", "Se", "Cd", "Se", "Cd", "Se", "Cd", "Cd", "Te", "Cd", "Te", "Cd", "Te", "Cd", "Te", "Se", "Cd", "Se", "Cd", "Se", "Cd", "Se", "Cd", "Cd", "Te", "Cd", "Te", "Cd", "Te", "Cd", "Te", "Se", "Cd", "Se", "Cd", "Se", "Cd", "Se", "Cd", "Cd", "Cd", "Cd", "Cd", "Te", "Te", "Te", "Te", "Cd", "Se", "Se", "Se", "Cd", "Cd", "Se", "Cd", "Se", "Ge", "Ge", "Ti", "Ti", "Ti", "Ti", "Ti", "Ge", "Ge", "Ge", "Ge", "Ge", "Ge", "Ge", "Ge", "Ge", "Ge", "Ti", "Ti", "Ti", "Ti", "Ti", "Ge", "Ge", "Ge", "Ge", "Ge", "Ge", "Ge", "Ge", "Ge", "Ge", "Ti", "Ti", "Ti", "Ti", "Ti", "Ge", "Ge", "Ge", "Ge", "Ge", "Ge", "Ge", "Ge", "Ge", "Ge", "Ti", "Ti", "Ti", "Ti", "Ti", "Ge", "Ge", "Ge", "Ge", "Ge", "Ge", "Ge", "Ge", "Ge", "Ge", "Ti", "Ti", "Ti", "Ti", "Ti", "Ge", "Ge", "Ge", "Ge", "Ge"], "cartesian_positions_angstrom": [[-8.905, -8.375, -16.34], [-4.403, -10.913, -16.322], [-4.403, -5.772, -16.247], [-8.892, -3.312, -16.227], [-4.393, -0.735, -16.227], [-6.637, -7.047, -15.548], [-6.634, -2.055, -15.518], [-11.182, -9.655, -15.46], [-2.144, -4.582, -15.449], [-6.633, -12.1, -15.429], [-4.427, -8.338, -14.787], [-8.813, -0.792, -14.742], [-8.838, -5.858, -14.742], [-4.44, -3.263, -14.661], [-8.947, -10.818, -14.614], [-11.13, -7.187, -14.323], [-2.147, -2.027, -14.244], [-6.675, -9.462, -14.185], [-6.65, -4.56, -13.893], [-11.148, -12.127, -13.84], [-4.475, -10.869, -13.648], [-8.888, -8.296, -13.551], [-4.363, -5.941, -13.466], [-4.297, -0.682, -13.434], [-9.015, -3.277, -13.387], [-2.078, -4.882, -12.488], [-6.57, -12.122, -12.483], [-11.357, -9.498, -12.022], [-4.496, -7.631, -11.397], [-6.554, -3.684, -11.362], [-6.636, -9.256, -11.321], [-8.697, -1.928, -11.207], [-9.047, -8.03, -11.114], [-4.711, -1.653, -11.09], [-2.263, -2.586, -10.816], [-11.313, -10.901, -9.348], [-6.718, -11.013, -9.031], [-4.402, -6.515, -8.949], [-2.258, -4.688, -8.852], [-6.694, -4.898, -8.884], [-9.042, -6.392, -8.823], [-8.909, -0.048, -8.97], [-9.097, -12.571, -8.968], [-9.037, -7.988, -6.71], [-11.27, -9.517, -6.851], [-4.463, -7.966, -6.727], [-6.737, -9.378, -6.73], [-4.53, -1.504, -6.792], [-6.736, -3.039, -6.743], [-8.983, -1.558, -6.784], [-2.276, -2.96, -6.642], [-9.002, -6.435, -4.5], [-11.252, -11.068, -4.5], [-4.501, -6.435, -4.5], [-6.751, -11.068, -4.5], [-4.501, -0.111, -4.5], [-6.751, -4.744, -4.5], [-9.002, -0.111, -4.5], [-2.25, -4.744, -4.5], [-9.002, -7.905, -2.25], [-11.252, -9.375, -2.25], [-4.501, -7.905, -2.25], [-6.751, -9.375, -2.25], [-4.501, -1.581, -2.25], [-6.751, -3.051, -2.25], [-9.002, -1.581, -2.25], [-2.25, -3.051, -2.25], [-9.002, -6.435, 0.0], [-11.252, -11.068, 0.0], [-4.501, -6.435, 0.0], [-6.751, -11.068, 0.0], [-4.501, -0.111, 0.0], [-6.751, -4.744, 0.0], [-9.002, -0.111, 0.0], [-2.25, -4.744, 0.0], [-9.002, -7.905, 2.25], [-11.252, -9.375, 2.25], [-4.501, -7.905, 2.25], [-6.751, -9.375, 2.25], [-4.501, -1.581, 2.25], [-6.751, -3.051, 2.25], [-9.002, -1.581, 2.25], [-2.25, -3.051, 2.25], [-9.002, -6.435, 4.5], [-11.252, -11.068, 4.5], [-4.501, -6.435, 4.5], [-6.751, -11.068, 4.5], [-4.501, -0.111, 4.5], [-6.751, -4.744, 4.5], [-9.002, -0.111, 4.5], [-2.25, -4.744, 4.5], [-9.018, -7.844, 6.79], [-11.224, -9.344, 6.716], [-4.524, -7.953, 6.692], [-6.822, -9.372, 6.711], [-4.5, -1.649, 6.72], [-6.778, -3.112, 6.79], [-9.012, -1.609, 6.771], [-2.251, -3.115, 6.802], [-4.424, -6.377, 8.783], [-4.412, -0.114, 8.88], [-8.96, -0.023, 8.909], [-9.065, -6.394, 9.043], [-11.156, -11.088, 8.913], [-6.709, -11.011, 8.966], [-6.776, -4.739, 9.112], [-2.263, -4.648, 9.207], [-6.41, -8.938, 10.898], [-4.016, -7.903, 11.084], [-4.726, -1.63, 11.136], [-8.909, -8.058, 11.299], [-7.115, -2.936, 11.412], [-11.072, -9.843, 11.389], [-8.809, -0.898, 11.452], [-3.914, -4.377, 11.584], [-6.566, -10.929, 12.735], [-6.47, -5.538, 12.815], [-1.752, -3.214, 12.936], [-4.347, -6.835, 13.419], [-4.387, -12.037, 13.455], [-8.559, -9.493, 13.442], [-4.064, -1.984, 13.495], [-8.646, -4.443, 13.681], [-10.994, -10.734, 13.918], [-10.976, -5.788, 13.971], [-6.419, -3.077, 14.254], [-6.471, -8.098, 14.211], [-2.001, -0.704, 14.323], [-4.183, -9.4, 14.701], [-8.799, -12.085, 14.739], [-4.177, -4.427, 14.771], [-8.692, -1.87, 14.813], [-8.763, -6.96, 14.79], [-6.48, -10.73, 15.461], [-10.977, -8.228, 15.548], [-6.488, -0.598, 15.586], [-6.496, -5.631, 15.592], [-1.946, -3.167, 15.667], [-4.239, -6.946, 16.285], [-8.727, -9.516, 16.252], [-13.231, -11.945, 16.28], [-4.214, -1.878, 16.364], [-8.728, -4.418, 16.378], [-10.982, -5.693, 16.878], [-6.494, -8.227, 16.923], [-10.978, -10.73, 16.948], [-1.964, -0.59, 16.987], [-6.47, -3.144, 16.986], [-8.73, -6.952, 17.67], [-4.221, -9.459, 17.642], [-8.743, -11.996, 17.666], [-8.72, -1.868, 17.681], [-4.219, -4.411, 17.681], [-10.976, -8.2, 18.367], [-6.478, -10.724, 18.384], [-6.482, -0.606, 18.396], [-1.968, -3.149, 18.424], [-6.472, -5.691, 18.396], [-4.22, -6.951, 19.118], [-8.733, -9.47, 19.107], [-13.222, -11.987, 19.128], [-4.228, -1.871, 19.156], [-8.72, -4.426, 19.143], [-6.474, -8.207, 19.818], [-10.972, -10.73, 19.824], [-1.966, -0.608, 19.833], [-6.483, -3.142, 19.829], [-10.976, -5.679, 19.803], [-4.226, -9.464, 20.524], [-8.714, -11.992, 20.53], [-8.73, -1.875, 20.523], [-4.232, -4.422, 20.504], [-8.728, -6.957, 20.519], [-10.98, -8.216, 21.267], [-6.469, -10.711, 21.271], [-6.474, -0.6, 21.279], [-1.972, -3.149, 21.26], [-6.49, -5.702, 21.276], [-8.715, -9.466, 21.968], [-13.236, -11.983, 22.001], [-4.215, -1.877, 21.99], [-8.734, -4.416, 21.975], [-4.229, -6.936, 21.982], [-10.961, -10.734, 22.687], [-1.973, -0.607, 22.671], [-6.492, -3.131, 22.64], [-10.974, -5.692, 22.643], [-6.459, -8.21, 22.77]]}, "structure_relaxed_in_r2scan": {"lattice_angstrom": [[-9.002, 0.0, 0.0], [-4.501, -12.648, 0.0], [4.687, 3.92, 39.659]], "species": ["Ge", "Ge", "Ge", "Ge", "Ge", "Ti", "Ti", "Ti", "Ti", "Ti", "Ge", "Ge", "Ge", "Ge", "Ge", "Ge", "Ge", "Ge", "Ge", "Ge", "Ti", "Ti", "Ti", "Ti", "Ti", "Te", "Te", "Cd", "Se", "Cd", "Cd", "Se", "Se", "Se", "Cd", "Te", "Te", "Cd", "Te", "Te", "Cd", "Cd", "Cd", "Se", "Cd", "Se", "Cd", "Se", "Cd", "Se", "Cd", "Cd", "Te", "Cd", "Te", "Cd", "Te", "Cd", "Te", "Se", "Cd", "Se", "Cd", "Se", "Cd", "Se", "Cd", "Cd", "Te", "Cd", "Te", "Cd", "Te", "Cd", "Te", "Se", "Cd", "Se", "Cd", "Se", "Cd", "Se", "Cd", "Cd", "Te", "Cd", "Te", "Cd", "Te", "Cd", "Te", "Se", "Cd", "Se", "Cd", "Se", "Cd", "Se", "Cd", "Cd", "Cd", "Cd", "Cd", "Te", "Te", "Te", "Te", "Cd", "Se", "Se", "Se", "Cd", "Cd", "Se", "Cd", "Se", "Ge", "Ge", "Ti", "Ti", "Ti", "Ti", "Ti", "Ge", "Ge", "Ge", "Ge", "Ge", "Ge", "Ge", "Ge", "Ge", "Ge", "Ti", "Ti", "Ti", "Ti", "Ti", "Ge", "Ge", "Ge", "Ge", "Ge", "Ge", "Ge", "Ge", "Ge", "Ge", "Ti", "Ti", "Ti", "Ti", "Ti", "Ge", "Ge", "Ge", "Ge", "Ge", "Ge", "Ge", "Ge", "Ge", "Ge", "Ti", "Ti", "Ti", "Ti", "Ti", "Ge", "Ge", "Ge", "Ge", "Ge", "Ge", "Ge", "Ge", "Ge", "Ge", "Ti", "Ti", "Ti", "Ti", "Ti", "Ge", "Ge", "Ge", "Ge", "Ge"], "cartesian_positions_angstrom": [[-8.919, -8.377, -16.295], [-4.404, -10.912, -16.324], [-4.405, -5.761, -16.271], [-8.907, -3.296, -16.24], [-4.392, -0.714, -16.219], [-6.627, -7.03, -15.548], [-6.634, -2.05, -15.521], [-11.222, -9.661, -15.402], [-2.14, -4.561, -15.455], [-6.645, -12.09, -15.406], [-4.436, -8.317, -14.761], [-8.828, -0.806, -14.748], [-8.824, -5.843, -14.748], [-4.439, -3.257, -14.651], [-8.98, -10.824, -14.666], [-11.121, -7.174, -14.287], [-2.152, -2.019, -14.183], [-6.674, -9.441, -14.166], [-6.643, -4.551, -13.872], [-11.162, -12.17, -13.806], [-4.506, -10.904, -13.673], [-8.874, -8.266, -13.513], [-4.337, -5.903, -13.496], [-4.31, -0.692, -13.431], [-9.024, -3.262, -13.406], [-2.043, -4.867, -12.504], [-6.596, -12.126, -12.477], [-11.336, -9.496, -12.112], [-4.462, -7.623, -11.433], [-6.583, -3.658, -11.349], [-6.628, -9.242, -11.338], [-8.702, -1.922, -11.17], [-9.045, -8.043, -11.083], [-4.714, -1.649, -11.046], [-2.268, -2.576, -10.828], [-11.327, -10.895, -9.337], [-6.7, -11.018, -9.023], [-4.385, -6.547, -8.974], [-2.244, -4.711, -8.85], [-6.679, -4.921, -8.878], [-9.032, -6.42, -8.833], [-8.902, -0.088, -9.002], [-9.101, -12.552, -8.975], [-9.031, -7.994, -6.69], [-11.267, -9.513, -6.867], [-4.458, -7.964, -6.71], [-6.73, -9.372, -6.746], [-4.525, -1.504, -6.781], [-6.729, -3.041, -6.767], [-8.976, -1.564, -6.764], [-2.272, -2.959, -6.669], [-9.002, -6.435, -4.5], [-11.252, -11.068, -4.5], [-4.501, -6.435, -4.5], [-6.751, -11.068, -4.5], [-4.501, -0.111, -4.5], [-6.751, -4.744, -4.5], [-9.002, -0.111, -4.5], [-2.25, -4.744, -4.5], [-9.002, -7.905, -2.25], [-11.252, -9.375, -2.25], [-4.501, -7.905, -2.25], [-6.751, -9.375, -2.25], [-4.501, -1.581, -2.25], [-6.751, -3.051, -2.25], [-9.002, -1.581, -2.25], [-2.25, -3.051, -2.25], [-9.002, -6.435, 0.0], [-11.252, -11.068, 0.0], [-4.501, -6.435, 0.0], [-6.751, -11.068, 0.0], [-4.501, -0.111, 0.0], [-6.751, -4.744, 0.0], [-9.002, -0.111, 0.0], [-2.25, -4.744, 0.0], [-9.002, -7.905, 2.25], [-11.252, -9.375, 2.25], [-4.501, -7.905, 2.25], [-6.751, -9.375, 2.25], [-4.501, -1.581, 2.25], [-6.751, -3.051, 2.25], [-9.002, -1.581, 2.25], [-2.25, -3.051, 2.25], [-9.002, -6.435, 4.5], [-11.252, -11.068, 4.5], [-4.501, -6.435, 4.5], [-6.751, -11.068, 4.5], [-4.501, -0.111, 4.5], [-6.751, -4.744, 4.5], [-9.002, -0.111, 4.5], [-2.25, -4.744, 4.5], [-9.002, -7.83, 6.774], [-11.209, -9.322, 6.724], [-4.514, -7.942, 6.681], [-6.813, -9.357, 6.719], [-4.493, -1.645, 6.699], [-6.768, -3.103, 6.807], [-9.003, -1.606, 6.744], [-2.243, -3.102, 6.809], [-4.408, -6.342, 8.77], [-4.4, -0.105, 8.868], [-8.963, -0.01, 8.887], [-9.053, -6.412, 9.072], [-11.149, -11.079, 8.889], [-6.709, -10.992, 8.959], [-6.768, -4.718, 9.123], [-2.231, -4.629, 9.19], [-6.412, -8.911, 10.941], [-4.014, -7.873, 11.049], [-4.677, -1.619, 11.075], [-8.937, -8.099, 11.261], [-7.101, -2.896, 11.458], [-11.068, -9.844, 11.386], [-8.757, -0.821, 11.409], [-3.951, -4.439, 11.613], [-6.59, -10.948, 12.708], [-6.544, -5.595, 12.794], [-1.749, -3.234, 12.921], [-4.356, -6.854, 13.412], [-4.41, -12.033, 13.454], [-8.541, -9.518, 13.452], [-4.096, -1.979, 13.437], [-8.665, -4.451, 13.696], [-11.02, -10.739, 13.912], [-10.986, -5.806, 13.934], [-6.422, -3.094, 14.186], [-6.466, -8.128, 14.154], [-2.027, -0.712, 14.26], [-4.193, -9.42, 14.717], [-8.817, -12.078, 14.74], [-4.17, -4.423, 14.798], [-8.701, -1.848, 14.778], [-8.754, -6.992, 14.756], [-6.497, -10.737, 15.459], [-10.976, -8.244, 15.543], [-6.501, -0.606, 15.577], [-6.472, -5.641, 15.555], [-1.948, -3.174, 15.647], [-4.24, -6.953, 16.29], [-8.723, -9.504, 16.266], [-13.242, -11.949, 16.283], [-4.214, -1.893, 16.329], [-8.724, -4.443, 16.375], [-10.981, -5.7, 16.885], [-6.49, -8.223, 16.942], [-10.98, -10.737, 16.933], [-1.974, -0.584, 16.958], [-6.467, -3.148, 16.974], [-8.726, -6.957, 17.661], [-4.216, -9.457, 17.641], [-8.749, -12.007, 17.673], [-8.721, -1.879, 17.655], [-4.218, -4.415, 17.718], [-10.98, -8.198, 18.412], [-6.48, -10.729, 18.414], [-6.485, -0.619, 18.425], [-1.965, -3.155, 18.426], [-6.476, -5.684, 18.411], [-4.235, -6.946, 19.117], [-8.735, -9.47, 19.107], [-13.23, -11.987, 19.13], [-4.221, -1.884, 19.144], [-8.721, -4.426, 19.142], [-6.48, -8.218, 19.847], [-10.972, -10.736, 19.817], [-1.973, -0.613, 19.844], [-6.476, -3.148, 19.85], [-10.979, -5.678, 19.818], [-4.219, -9.456, 20.55], [-8.717, -11.994, 20.558], [-8.736, -1.879, 20.545], [-4.224, -4.432, 20.554], [-8.723, -6.95, 20.533], [-10.976, -8.218, 21.269], [-6.461, -10.722, 21.272], [-6.473, -0.606, 21.265], [-1.975, -3.155, 21.286], [-6.487, -5.682, 21.304], [-8.713, -9.475, 22.008], [-13.233, -11.978, 22.067], [-4.202, -1.878, 22.018], [-8.74, -4.416, 22.026], [-4.232, -6.942, 22.027], [-10.958, -10.74, 22.723], [-1.97, -0.606, 22.73], [-6.482, -3.119, 22.715], [-10.969, -5.71, 22.71], [-6.459, -8.219, 22.777]]}}, {"contact_face": "(010)", "contact_strains_percent": [3.1, 0.3], "area_angstrom2": 113.9, "formula": "Cd43Ge63Se24Te21Ti37", "electron_barrier_eV": -0.06, "hole_barrier_eV": 1.16, "interface_energy_J_per_m2": 0.93, "rough_electron_barriers_at_the_semiconductors_upper_and_lower_faces_from_the_field_in_its_middle_eV": [0.06, -0.19], "k_mesh": [4, 2, 1], "largest_force_eV_per_angstrom": 0.092, "relaxation_settled": true, "thickest_mixed_layer_angstrom": 0.1, "contact_atoms": 100, "contact_atoms_over_3.6_angstrom_from_the_semiconductors": 67, "structure_from_the_learned_potential": {"lattice_angstrom": [[-9.002, 0.0, 0.0], [-4.501, -12.648, 0.0], [-2.138, 1.582, 39.537]], "species": ["Ge", "Ge", "Ge", "Ge", "Ge", "Ti", "Ti", "Ti", "Ti", "Ti", "Ge", "Ge", "Ge", "Ge", "Ge", "Ge", "Ge", "Ge", "Ge", "Ge", "Ti", "Ti", "Ti", "Ti", "Ti", "Te", "Ti", "Se", "Cd", "Cd", "Cd", "Cd", "Se", "Se", "Se", "Te", "Cd", "Te", "Te", "Cd", "Te", "Cd", "Cd", "Se", "Cd", "Se", "Cd", "Se", "Cd", "Se", "Cd", "Cd", "Te", "Cd", "Te", "Cd", "Te", "Cd", "Te", "Se", "Cd", "Se", "Cd", "Se", "Cd", "Se", "Cd", "Cd", "Te", "Cd", "Te", "Cd", "Te", "Cd", "Te", "Se", "Cd", "Se", "Cd", "Se", "Cd", "Se", "Cd", "Cd", "Te", "Cd", "Te", "Cd", "Te", "Cd", "Te", "Se", "Cd", "Se", "Cd", "Se", "Cd", "Se", "Cd", "Cd", "Cd", "Te", "Cd", "Cd", "Te", "Te", "Te", "Se", "Se", "Se", "Se", "Cd", "Cd", "Cd", "Ti", "Ge", "Ge", "Ge", "Ti", "Ti", "Ti", "Ti", "Ti", "Ge", "Ge", "Ge", "Ge", "Ge", "Ge", "Ge", "Ge", "Ge", "Ge", "Ti", "Ti", "Ti", "Ti", "Ti", "Ge", "Ge", "Ge", "Ge", "Ge", "Ge", "Ge", "Ge", "Ge", "Ge", "Ti", "Ti", "Ti", "Ti", "Ti", "Ge", "Ge", "Ge", "Ge", "Ge", "Ge", "Ge", "Ge", "Ge", "Ge", "Ti", "Ti", "Ti", "Ti", "Ti", "Ge", "Ge", "Ge", "Ge", "Ge", "Ge", "Ge", "Ge", "Ge", "Ge", "Ti", "Ti", "Ti", "Ti", "Ti", "Ge", "Ge", "Ge", "Ge", "Ge"], "cartesian_positions_angstrom": [[-8.899, -4.987, -16.31], [-13.381, -12.519, -16.298], [-4.392, -7.466, -16.273], [-8.876, -10.084, -16.247], [-4.4, -2.455, -16.231], [-8.88, -7.543, -15.579], [-8.906, -2.418, -15.565], [-4.416, -10.004, -15.53], [-4.385, -4.964, -15.412], [-8.888, -12.569, -15.376], [-11.161, -8.869, -14.829], [-6.664, -6.203, -14.736], [-2.005, -3.852, -14.658], [-6.694, -1.098, -14.622], [-6.576, -11.251, -14.531], [-2.096, -1.357, -14.284], [-6.583, -8.715, -14.208], [-6.843, -3.623, -14.127], [-11.066, -6.438, -14.06], [-11.139, -11.19, -13.685], [-13.425, -12.58, -13.568], [-8.877, -5.297, -13.548], [-4.441, -2.421, -13.515], [-8.849, -9.833, -13.519], [-4.392, -7.382, -13.488], [-4.326, -4.886, -12.461], [-7.458, -12.525, -12.406], [-8.952, -7.595, -11.739], [-10.19, -3.539, -11.676], [-6.808, -9.636, -11.481], [-7.253, -4.092, -11.467], [-11.022, -9.557, -11.439], [-0.726, -0.769, -11.342], [-4.687, -1.236, -11.302], [-4.418, -8.312, -11.127], [-2.175, -4.716, -9.164], [-9.031, -6.573, -9.113], [-11.227, -11.012, -9.013], [-6.887, -10.909, -8.927], [-4.36, -6.52, -9.063], [-6.706, -4.911, -8.901], [-4.527, -0.073, -8.801], [-4.582, -12.502, -8.829], [-9.041, -7.875, -6.768], [-11.248, -9.376, -6.721], [-4.475, -7.892, -6.747], [-6.77, -9.259, -6.643], [-4.475, -1.663, -6.72], [-6.775, -3.047, -6.744], [-9.012, -1.567, -6.791], [-2.202, -3.155, -6.812], [-9.002, -6.435, -4.5], [-11.252, -11.068, -4.5], [-4.501, -6.435, -4.5], [-6.751, -11.068, -4.5], [-4.501, -0.111, -4.5], [-6.751, -4.744, -4.5], [-9.002, -0.111, -4.5], [-2.25, -4.744, -4.5], [-9.002, -7.905, -2.25], [-11.252, -9.375, -2.25], [-4.501, -7.905, -2.25], [-6.751, -9.375, -2.25], [-4.501, -1.581, -2.25], [-6.751, -3.051, -2.25], [-9.002, -1.581, -2.25], [-2.25, -3.051, -2.25], [-9.002, -6.435, 0.0], [-11.252, -11.068, 0.0], [-4.501, -6.435, 0.0], [-6.751, -11.068, 0.0], [-4.501, -0.111, 0.0], [-6.751, -4.744, 0.0], [-9.002, -0.111, 0.0], [-2.25, -4.744, 0.0], [-9.002, -7.905, 2.25], [-11.252, -9.375, 2.25], [-4.501, -7.905, 2.25], [-6.751, -9.375, 2.25], [-4.501, -1.581, 2.25], [-6.751, -3.051, 2.25], [-9.002, -1.581, 2.25], [-2.25, -3.051, 2.25], [-9.002, -6.435, 4.5], [-11.252, -11.068, 4.5], [-4.501, -6.435, 4.5], [-6.751, -11.068, 4.5], [-4.501, -0.111, 4.5], [-6.751, -4.744, 4.5], [-9.002, -0.111, 4.5], [-2.25, -4.744, 4.5], [-9.005, -7.972, 6.685], [-11.28, -9.457, 6.8], [-4.491, -7.882, 6.75], [-6.713, -9.345, 6.733], [-4.552, -1.588, 6.756], [-6.747, -3.154, 6.812], [-8.977, -1.646, 6.714], [-2.286, -3.054, 6.784], [-8.918, -6.243, 8.632], [-4.683, -6.229, 8.827], [-6.667, -11.224, 8.824], [-9.087, -12.64, 8.912], [-8.796, -0.099, 8.849], [-2.262, -4.771, 9.041], [-11.262, -10.839, 9.218], [-6.848, -4.541, 9.27], [-8.594, -8.529, 10.967], [-4.126, -1.717, 11.016], [-5.124, -7.833, 11.1], [-9.022, -1.151, 11.344], [-1.848, -3.182, 11.454], [-6.385, -10.371, 11.424], [-11.28, -8.644, 11.515], [-7.204, -6.892, 12.298], [-10.963, -5.87, 12.644], [-6.374, -4.2, 12.702], [-10.958, -11.164, 12.867], [-13.234, -12.285, 13.31], [-4.492, -2.232, 13.312], [-8.854, -9.706, 13.324], [-4.143, -7.141, 13.347], [-8.865, -4.693, 13.539], [-6.525, -10.97, 14.042], [-8.747, -12.307, 13.985], [-4.242, -9.696, 14.005], [-4.17, -4.683, 14.04], [-8.797, -2.105, 14.164], [-8.865, -7.207, 14.216], [-2.087, -3.293, 14.529], [-6.528, -0.856, 14.592], [-11.026, -8.482, 14.658], [-6.441, -5.967, 14.682], [-6.499, -8.499, 15.366], [-2.052, -0.817, 15.419], [-6.574, -3.39, 15.459], [-10.991, -5.893, 15.468], [-11.034, -10.982, 15.577], [-4.247, -7.194, 16.133], [-8.78, -4.666, 16.23], [-4.29, -2.157, 16.155], [-13.331, -12.216, 16.132], [-8.72, -9.749, 16.113], [-4.262, -4.672, 16.903], [-8.797, -2.104, 16.883], [-8.744, -12.248, 16.771], [-4.312, -9.72, 16.819], [-8.76, -7.228, 16.919], [-2.038, -3.393, 17.516], [-6.529, -0.847, 17.488], [-6.534, -10.981, 17.575], [-11.028, -8.47, 17.544], [-6.522, -5.914, 17.496], [-11.013, -5.934, 18.271], [-6.538, -3.381, 18.254], [-2.042, -0.866, 18.252], [-11.026, -10.989, 18.309], [-6.508, -8.444, 18.24], [-4.265, -7.187, 19.046], [-8.775, -4.655, 19.066], [-4.285, -2.128, 19.029], [-13.301, -12.232, 19.07], [-8.758, -9.727, 19.048], [-4.276, -9.708, 19.731], [-8.78, -7.194, 19.76], [-4.279, -4.658, 19.736], [-8.786, -2.119, 19.73], [-8.777, -12.25, 19.729], [-11.015, -8.484, 20.394], [-6.528, -5.922, 20.373], [-2.032, -3.392, 20.376], [-6.53, -0.868, 20.359], [-6.529, -10.975, 20.392], [-11.029, -5.939, 21.18], [-6.522, -3.392, 21.234], [-2.032, -0.856, 21.195], [-11.021, -11.01, 21.274], [-6.524, -8.446, 21.204], [-8.78, -4.642, 21.878], [-4.277, -2.136, 21.867], [-13.29, -12.241, 21.923], [-8.774, -9.718, 21.894], [-4.278, -7.202, 21.871], [-8.776, -7.183, 22.592], [-4.279, -4.67, 22.584], [-8.778, -2.118, 22.571], [-8.79, -12.252, 22.597], [-4.255, -9.722, 22.579]]}, "structure_relaxed_in_r2scan": {"lattice_angstrom": [[-9.002, 0.0, 0.0], [-4.501, -12.648, 0.0], [-2.131, 1.598, 39.55]], "species": ["Ge", "Ge", "Ge", "Ge", "Ge", "Ti", "Ti", "Ti", "Ti", "Ti", "Ge", "Ge", "Ge", "Ge", "Ge", "Ge", "Ge", "Ge", "Ge", "Ge", "Ti", "Ti", "Ti", "Ti", "Ti", "Te", "Ti", "Se", "Cd", "Cd", "Cd", "Cd", "Se", "Se", "Se", "Te", "Cd", "Te", "Te", "Cd", "Te", "Cd", "Cd", "Se", "Cd", "Se", "Cd", "Se", "Cd", "Se", "Cd", "Cd", "Te", "Cd", "Te", "Cd", "Te", "Cd", "Te", "Se", "Cd", "Se", "Cd", "Se", "Cd", "Se", "Cd", "Cd", "Te", "Cd", "Te", "Cd", "Te", "Cd", "Te", "Se", "Cd", "Se", "Cd", "Se", "Cd", "Se", "Cd", "Cd", "Te", "Cd", "Te", "Cd", "Te", "Cd", "Te", "Se", "Cd", "Se", "Cd", "Se", "Cd", "Se", "Cd", "Cd", "Cd", "Te", "Cd", "Cd", "Te", "Te", "Te", "Se", "Se", "Se", "Se", "Cd", "Cd", "Cd", "Ti", "Ge", "Ge", "Ge", "Ti", "Ti", "Ti", "Ti", "Ti", "Ge", "Ge", "Ge", "Ge", "Ge", "Ge", "Ge", "Ge", "Ge", "Ge", "Ti", "Ti", "Ti", "Ti", "Ti", "Ge", "Ge", "Ge", "Ge", "Ge", "Ge", "Ge", "Ge", "Ge", "Ge", "Ti", "Ti", "Ti", "Ti", "Ti", "Ge", "Ge", "Ge", "Ge", "Ge", "Ge", "Ge", "Ge", "Ge", "Ge", "Ti", "Ti", "Ti", "Ti", "Ti", "Ge", "Ge", "Ge", "Ge", "Ge", "Ge", "Ge", "Ge", "Ge", "Ge", "Ti", "Ti", "Ti", "Ti", "Ti", "Ge", "Ge", "Ge", "Ge", "Ge"], "cartesian_positions_angstrom": [[-8.937, -4.989, -16.291], [-13.392, -12.538, -16.318], [-4.373, -7.498, -16.263], [-8.857, -10.09, -16.269], [-4.393, -2.488, -16.256], [-8.905, -7.526, -15.589], [-8.918, -2.419, -15.558], [-4.422, -10.029, -15.52], [-4.4, -4.992, -15.42], [-8.905, -12.602, -15.399], [-11.163, -8.856, -14.834], [-6.66, -6.225, -14.806], [-2.043, -3.867, -14.705], [-6.697, -1.135, -14.693], [-6.63, -11.265, -14.583], [-2.087, -1.382, -14.238], [-6.598, -8.739, -14.161], [-6.87, -3.664, -14.127], [-11.118, -6.422, -14.036], [-11.137, -11.213, -13.723], [-13.435, -12.601, -13.607], [-8.879, -5.418, -13.5], [-4.435, -2.43, -13.539], [-8.84, -9.846, -13.549], [-4.419, -7.397, -13.464], [-4.338, -4.884, -12.463], [-7.41, -12.539, -12.368], [-8.903, -7.488, -11.671], [-10.154, -3.516, -11.751], [-6.795, -9.619, -11.492], [-7.248, -4.154, -11.474], [-11.028, -9.491, -11.524], [-0.661, -0.693, -11.332], [-4.676, -1.225, -11.336], [-4.411, -8.277, -11.06], [-2.181, -4.679, -9.171], [-9.036, -6.513, -9.066], [-11.188, -10.986, -9.045], [-6.897, -10.933, -8.93], [-4.331, -6.504, -9.006], [-6.682, -4.905, -8.88], [-4.533, -0.115, -8.812], [-4.545, -12.453, -8.804], [-9.052, -7.875, -6.75], [-11.253, -9.387, -6.741], [-4.481, -7.912, -6.72], [-6.788, -9.266, -6.669], [-4.472, -1.67, -6.698], [-6.778, -3.033, -6.747], [-9.006, -1.556, -6.782], [-2.196, -3.148, -6.82], [-9.002, -6.435, -4.5], [-11.252, -11.068, -4.5], [-4.501, -6.435, -4.5], [-6.751, -11.068, -4.5], [-4.501, -0.111, -4.5], [-6.751, -4.744, -4.5], [-9.002, -0.111, -4.5], [-2.25, -4.744, -4.5], [-9.002, -7.905, -2.25], [-11.252, -9.375, -2.25], [-4.501, -7.905, -2.25], [-6.751, -9.375, -2.25], [-4.501, -1.581, -2.25], [-6.751, -3.051, -2.25], [-9.002, -1.581, -2.25], [-2.25, -3.051, -2.25], [-9.002, -6.435, 0.0], [-11.252, -11.068, 0.0], [-4.501, -6.435, 0.0], [-6.751, -11.068, 0.0], [-4.501, -0.111, 0.0], [-6.751, -4.744, 0.0], [-9.002, -0.111, 0.0], [-2.25, -4.744, 0.0], [-9.002, -7.905, 2.25], [-11.252, -9.375, 2.25], [-4.501, -7.905, 2.25], [-6.751, -9.375, 2.25], [-4.501, -1.581, 2.25], [-6.751, -3.051, 2.25], [-9.002, -1.581, 2.25], [-2.25, -3.051, 2.25], [-9.002, -6.435, 4.5], [-11.252, -11.068, 4.5], [-4.501, -6.435, 4.5], [-6.751, -11.068, 4.5], [-4.501, -0.111, 4.5], [-6.751, -4.744, 4.5], [-9.002, -0.111, 4.5], [-2.25, -4.744, 4.5], [-8.987, -7.992, 6.666], [-11.271, -9.458, 6.815], [-4.47, -7.886, 6.732], [-6.686, -9.358, 6.759], [-4.532, -1.571, 6.742], [-6.732, -3.131, 6.821], [-8.97, -1.636, 6.696], [-2.279, -3.036, 6.788], [-8.87, -6.202, 8.552], [-4.642, -6.175, 8.771], [-6.633, -11.195, 8.891], [-9.038, -12.657, 8.947], [-8.789, -0.106, 8.852], [-2.216, -4.754, 9.035], [-11.228, -10.866, 9.22], [-6.816, -4.521, 9.258], [-8.555, -8.628, 11.029], [-4.25, -1.822, 10.946], [-5.136, -7.699, 11.031], [-9.04, -1.158, 11.364], [-1.912, -3.18, 11.488], [-6.262, -10.414, 11.55], [-11.308, -8.705, 11.544], [-7.202, -6.975, 12.342], [-10.938, -5.942, 12.603], [-6.55, -3.947, 12.792], [-10.936, -11.204, 12.896], [-13.247, -12.277, 13.315], [-4.49, -2.241, 13.284], [-8.844, -9.722, 13.347], [-4.143, -7.193, 13.318], [-8.884, -4.739, 13.536], [-6.531, -10.981, 14.234], [-8.684, -12.342, 13.828], [-4.224, -9.724, 13.939], [-4.189, -4.725, 13.787], [-8.798, -2.118, 14.122], [-8.897, -7.229, 14.205], [-2.108, -3.311, 14.473], [-6.53, -0.82, 14.625], [-11.043, -8.497, 14.702], [-6.421, -5.924, 14.656], [-6.496, -8.489, 15.356], [-2.056, -0.836, 15.426], [-6.593, -3.342, 15.493], [-11.005, -5.913, 15.445], [-11.062, -10.97, 15.61], [-4.264, -7.191, 16.14], [-8.799, -4.654, 16.222], [-4.287, -2.165, 16.124], [-13.35, -12.208, 16.133], [-8.729, -9.754, 16.131], [-4.263, -4.666, 16.862], [-8.814, -2.093, 16.863], [-8.756, -12.253, 16.773], [-4.306, -9.717, 16.857], [-8.769, -7.214, 16.906], [-2.048, -3.39, 17.508], [-6.528, -0.845, 17.487], [-6.545, -10.989, 17.548], [-11.03, -8.469, 17.563], [-6.521, -5.92, 17.478], [-11.029, -5.928, 18.276], [-6.539, -3.379, 18.274], [-2.051, -0.861, 18.26], [-11.033, -10.991, 18.325], [-6.524, -8.451, 18.248], [-4.277, -7.188, 19.028], [-8.784, -4.666, 19.062], [-4.288, -2.129, 19.0], [-13.301, -12.24, 19.058], [-8.777, -9.727, 19.042], [-4.276, -9.714, 19.738], [-8.787, -7.199, 19.766], [-4.272, -4.654, 19.727], [-8.785, -2.125, 19.737], [-8.779, -12.255, 19.729], [-11.034, -8.469, 20.433], [-6.527, -5.925, 20.374], [-2.039, -3.377, 20.388], [-6.526, -0.865, 20.389], [-6.536, -10.979, 20.396], [-11.034, -5.922, 21.162], [-6.531, -3.396, 21.213], [-2.04, -0.846, 21.185], [-11.03, -11.0, 21.251], [-6.525, -8.451, 21.196], [-8.787, -4.652, 21.877], [-4.285, -2.128, 21.846], [-13.29, -12.257, 21.931], [-8.771, -9.712, 21.905], [-4.279, -7.196, 21.873], [-8.758, -7.182, 22.596], [-4.278, -4.661, 22.573], [-8.778, -2.125, 22.599], [-8.783, -12.248, 22.644], [-4.259, -9.72, 22.632]]}}, {"contact_face": "(113)", "contact_strains_percent": [0.2, -3.4], "area_angstrom2": 113.9, "formula": "Cd42Ge63Se25Te21Ti38", "electron_barrier_eV": -0.22, "hole_barrier_eV": 1.31, "interface_energy_J_per_m2": 0.87, "rough_electron_barriers_at_the_semiconductors_upper_and_lower_faces_from_the_field_in_its_middle_eV": [-0.54, 0.1], "k_mesh": [4, 2, 1], "largest_force_eV_per_angstrom": 0.056, "relaxation_settled": true, "thickest_mixed_layer_angstrom": 0.7, "contact_atoms": 101, "contact_atoms_over_3.6_angstrom_from_the_semiconductors": 70, "structure_from_the_learned_potential": {"lattice_angstrom": [[-4.501, 6.324, 0.0], [-13.502, -6.324, 0.0], [4.9, 1.514, 39.384]], "species": ["Ti", "Ti", "Ti", "Ti", "Ti", "Ti", "Ge", "Ge", "Ge", "Ge", "Ge", "Ge", "Ge", "Ge", "Ge", "Ge", "Ge", "Ti", "Ti", "Ti", "Ge", "Ti", "Ti", "Ti", "Ge", "Ge", "Ge", "Te", "Se", "Ti", "Cd", "Se", "Cd", "Se", "Se", "Te", "Te", "Cd", "Te", "Cd", "Te", "Cd", "Cd", "Se", "Cd", "Se", "Cd", "Se", "Cd", "Se", "Cd", "Cd", "Te", "Cd", "Te", "Cd", "Te", "Cd", "Te", "Se", "Cd", "Se", "Cd", "Se", "Cd", "Se", "Cd", "Cd", "Te", "Cd", "Te", "Cd", "Te", "Cd", "Te", "Se", "Cd", "Se", "Cd", "Se", "Cd", "Se", "Cd", "Cd", "Te", "Cd", "Te", "Cd", "Te", "Cd", "Te", "Se", "Cd", "Se", "Cd", "Se", "Cd", "Se", "Cd", "Cd", "Cd", "Cd", "Cd", "Te", "Te", "Te", "Te", "Se", "Cd", "Se", "Se", "Cd", "Se", "Cd", "Cd", "Se", "Ti", "Ge", "Ti", "Ge", "Ti", "Ti", "Ti", "Ti", "Ti", "Ge", "Ge", "Ge", "Ge", "Ge", "Ge", "Ge", "Ge", "Ge", "Ge", "Ti", "Ti", "Ti", "Ti", "Ti", "Ti", "Ge", "Ge", "Ge", "Ge", "Ge", "Ge", "Ge", "Ge", "Ge", "Ge", "Ge", "Ge", "Ti", "Ti", "Ti", "Ti", "Ti", "Ti", "Ge", "Ge", "Ge", "Ge", "Ge", "Ge", "Ge", "Ge", "Ge", "Ge", "Ge", "Ge", "Ti", "Ti", "Ti", "Ti", "Ti", "Ti", "Ge", "Ge", "Ge", "Ge", "Ge", "Ge", "Ge", "Ge", "Ge", "Ge", "Ge", "Ge"], "cartesian_positions_angstrom": [[-5.678, 5.493, -16.56], [-14.618, 1.276, -16.466], [-10.157, 3.411, -16.433], [-3.592, 1.366, -15.934], [-12.552, -2.972, -15.798], [-7.961, -0.837, -15.79], [-7.445, 3.437, -15.722], [-11.842, 1.275, -15.64], [-16.311, -0.756, -15.606], [-5.174, -0.77, -14.956], [-9.767, -2.914, -14.915], [-1.163, 1.045, -14.894], [-4.61, 3.566, -14.876], [-13.564, -0.905, -14.764], [-9.068, 1.167, -14.582], [-11.402, -4.85, -14.169], [-7.007, -2.953, -14.12], [-6.366, 1.384, -14.118], [-10.848, -0.763, -14.051], [-15.439, -2.904, -14.1], [-6.646, 4.843, -13.734], [-13.322, 1.297, -13.526], [-8.829, 3.481, -13.491], [-4.17, 5.666, -13.3], [-3.956, 1.819, -13.237], [-13.481, -4.287, -13.004], [-7.275, -0.739, -12.953], [-15.076, -0.82, -12.185], [-11.488, 0.595, -12.017], [-6.855, -3.233, -11.537], [-6.617, 2.661, -11.558], [-8.94, -1.81, -11.305], [-2.793, 3.037, -11.124], [-4.645, -2.246, -11.03], [-4.887, 4.758, -10.952], [-11.277, -4.476, -9.325], [-6.725, 1.372, -9.05], [-9.072, -0.2, -9.043], [-11.211, 1.752, -8.947], [-4.48, -0.293, -8.966], [-2.272, 1.483, -8.94], [-17.806, 0.012, -8.88], [-13.614, 0.42, -8.436], [-13.549, -1.588, -6.744], [-15.823, -3.051, -6.742], [-9.066, -1.589, -6.752], [-11.297, -3.144, -6.853], [-4.429, -1.66, -6.699], [-6.764, -2.956, -6.662], [-4.532, 4.747, -6.741], [-6.703, 3.151, -6.832], [-13.502, -0.111, -4.5], [-2.25, 1.58, -4.5], [-9.002, -0.111, -4.5], [-11.252, -4.744, -4.5], [-4.501, -0.111, -4.5], [-11.252, 1.58, -4.5], [-4.501, 6.213, -4.5], [-6.751, 1.58, -4.5], [-13.502, -1.581, -2.25], [-15.753, -3.051, -2.25], [-9.002, -1.581, -2.25], [-11.252, -3.051, -2.25], [-4.501, -1.581, -2.25], [-6.751, -3.051, -2.25], [-4.501, 4.744, -2.25], [-6.751, 3.273, -2.25], [-13.502, -0.111, 0.0], [-2.25, 1.58, 0.0], [-9.002, -0.111, 0.0], [-11.252, -4.744, 0.0], [-4.501, -0.111, 0.0], [-11.252, 1.58, 0.0], [-4.501, 6.213, 0.0], [-6.751, 1.58, 0.0], [-13.502, -1.581, 2.25], [-15.753, -3.051, 2.25], [-9.002, -1.581, 2.25], [-11.252, -3.051, 2.25], [-4.501, -1.581, 2.25], [-6.751, -3.051, 2.25], [-4.501, 4.744, 2.25], [-6.751, 3.273, 2.25], [-13.502, -0.111, 4.5], [-2.25, 1.58, 4.5], [-9.002, -0.111, 4.5], [-11.252, -4.744, 4.5], [-4.501, -0.111, 4.5], [-11.252, 1.58, 4.5], [-4.501, 6.213, 4.5], [-6.751, 1.58, 4.5], [-13.531, -1.452, 6.824], [-15.671, -3.034, 6.749], [-9.091, -1.582, 6.738], [-11.399, -3.064, 6.769], [-4.436, -1.823, 6.572], [-6.854, -3.044, 6.704], [-4.456, 4.721, 6.781], [-6.582, 3.156, 6.818], [-4.42, 0.059, 8.29], [-9.014, 0.359, 8.49], [-13.685, 0.189, 8.959], [-4.546, 6.142, 9.009], [-11.277, 1.812, 9.067], [-2.256, 1.59, 9.03], [-11.514, -4.588, 9.138], [-6.577, 1.509, 9.19], [-14.334, -1.387, 11.246], [-6.595, -2.87, 11.647], [-4.634, 5.169, 11.66], [-9.117, -3.897, 11.703], [-15.038, -4.151, 11.719], [-8.053, 3.449, 11.85], [-5.428, 1.505, 11.938], [-12.117, -4.021, 12.016], [-10.679, 0.317, 12.1], [-13.326, 0.17, 12.919], [-7.18, -0.371, 12.99], [-16.157, -1.481, 13.121], [-2.926, 0.162, 13.146], [-8.974, 1.656, 13.323], [-6.163, 4.126, 13.619], [-4.868, -1.51, 13.71], [-13.844, -5.784, 13.75], [-9.66, -3.374, 13.998], [-3.917, 2.589, 14.006], [-12.101, -1.787, 14.094], [-9.748, -0.814, 14.272], [-15.572, 0.678, 14.331], [-14.748, -3.456, 14.542], [-11.005, 2.766, 14.636], [-5.822, 0.668, 14.904], [-4.12, 4.866, 15.366], [-12.699, 0.783, 15.365], [-8.052, 2.935, 15.429], [-7.591, -1.436, 15.625], [-3.132, 0.66, 15.689], [-12.131, -3.683, 15.73], [-14.445, -1.418, 16.085], [-9.935, 0.801, 16.293], [-5.466, 2.761, 16.347], [-4.849, -1.438, 16.417], [-9.401, -3.496, 16.483], [-13.948, -5.618, 16.398], [-7.283, 0.708, 17.032], [-11.679, -1.362, 16.896], [-2.693, 2.87, 16.926], [-6.593, 4.939, 17.155], [-11.061, 2.857, 17.264], [-15.609, 0.626, 17.142], [-4.464, 0.702, 17.913], [-8.986, -1.389, 17.846], [-13.477, -3.508, 17.87], [-8.334, 2.811, 18.085], [-12.833, 0.722, 18.0], [-3.87, 4.895, 18.047], [-1.713, 0.699, 18.712], [-6.197, -1.394, 18.722], [-10.76, -3.532, 18.663], [-5.572, 2.814, 18.917], [-10.074, 0.718, 18.881], [-14.583, -1.398, 18.781], [-3.418, -1.401, 19.489], [-7.953, -3.522, 19.53], [-12.466, -5.635, 19.447], [-2.82, 2.811, 19.654], [-7.295, 0.699, 19.713], [-11.815, -1.37, 19.572], [-5.177, 4.908, 20.333], [-9.67, 2.805, 20.328], [-14.226, 0.711, 20.22], [-4.549, 0.691, 20.518], [-9.061, -1.402, 20.454], [-13.566, -3.514, 20.458], [-15.912, -1.395, 21.06], [-6.919, 2.807, 21.144], [-11.426, 0.693, 21.116], [-1.782, 0.698, 21.319], [-6.315, -1.446, 21.336], [-10.813, -3.502, 21.248], [-4.148, 2.784, 22.024], [-8.639, 0.655, 21.963], [-13.146, -1.381, 21.845], [-12.511, -5.613, 22.127], [-3.531, -1.413, 22.169], [-8.075, -3.574, 22.21], [-14.887, -3.488, 22.716], [-5.853, 0.657, 22.767], [-10.393, -1.426, 22.713]]}, "structure_relaxed_in_r2scan": {"lattice_angstrom": [[-4.501, 6.324, 0.0], [-13.502, -6.324, 0.0], [4.864, 1.546, 39.437]], "species": ["Ti", "Ti", "Ti", "Ti", "Ti", "Ti", "Ge", "Ge", "Ge", "Ge", "Ge", "Ge", "Ge", "Ge", "Ge", "Ge", "Ge", "Ti", "Ti", "Ti", "Ge", "Ti", "Ti", "Ti", "Ge", "Ge", "Ge", "Te", "Se", "Ti", "Cd", "Se", "Cd", "Se", "Se", "Te", "Te", "Cd", "Te", "Cd", "Te", "Cd", "Cd", "Se", "Cd", "Se", "Cd", "Se", "Cd", "Se", "Cd", "Cd", "Te", "Cd", "Te", "Cd", "Te", "Cd", "Te", "Se", "Cd", "Se", "Cd", "Se", "Cd", "Se", "Cd", "Cd", "Te", "Cd", "Te", "Cd", "Te", "Cd", "Te", "Se", "Cd", "Se", "Cd", "Se", "Cd", "Se", "Cd", "Cd", "Te", "Cd", "Te", "Cd", "Te", "Cd", "Te", "Se", "Cd", "Se", "Cd", "Se", "Cd", "Se", "Cd", "Cd", "Cd", "Cd", "Cd", "Te", "Te", "Te", "Te", "Se", "Cd", "Se", "Se", "Cd", "Se", "Cd", "Cd", "Se", "Ti", "Ge", "Ti", "Ge", "Ti", "Ti", "Ti", "Ti", "Ti", "Ge", "Ge", "Ge", "Ge", "Ge", "Ge", "Ge", "Ge", "Ge", "Ge", "Ti", "Ti", "Ti", "Ti", "Ti", "Ti", "Ge", "Ge", "Ge", "Ge", "Ge", "Ge", "Ge", "Ge", "Ge", "Ge", "Ge", "Ge", "Ti", "Ti", "Ti", "Ti", "Ti", "Ti", "Ge", "Ge", "Ge", "Ge", "Ge", "Ge", "Ge", "Ge", "Ge", "Ge", "Ge", "Ge", "Ti", "Ti", "Ti", "Ti", "Ti", "Ti", "Ge", "Ge", "Ge", "Ge", "Ge", "Ge", "Ge", "Ge", "Ge", "Ge", "Ge", "Ge"], "cartesian_positions_angstrom": [[-5.685, 5.478, -16.542], [-14.584, 1.275, -16.472], [-10.158, 3.42, -16.447], [-3.582, 1.366, -15.956], [-12.54, -2.985, -15.797], [-7.955, -0.84, -15.817], [-7.458, 3.391, -15.741], [-11.848, 1.276, -15.675], [-16.365, -0.753, -15.623], [-5.19, -0.772, -14.95], [-9.798, -2.88, -14.89], [-1.148, 1.038, -14.881], [-4.622, 3.545, -14.839], [-13.521, -0.92, -14.745], [-9.058, 1.169, -14.566], [-11.4, -4.849, -14.185], [-7.007, -2.949, -14.1], [-6.335, 1.357, -14.149], [-10.858, -0.71, -14.056], [-15.446, -2.902, -14.087], [-6.684, 4.888, -13.838], [-13.313, 1.288, -13.582], [-8.824, 3.468, -13.482], [-4.189, 5.645, -13.325], [-3.93, 1.78, -13.246], [-13.438, -4.251, -13.012], [-7.381, -0.682, -13.004], [-15.087, -0.8, -12.222], [-11.57, 0.538, -11.977], [-6.84, -3.286, -11.556], [-6.636, 2.6, -11.594], [-8.908, -1.823, -11.28], [-2.816, 3.043, -11.159], [-4.66, -2.227, -11.043], [-4.91, 4.766, -10.957], [-11.266, -4.491, -9.301], [-6.714, 1.372, -9.026], [-9.044, -0.226, -9.04], [-11.178, 1.733, -8.927], [-4.477, -0.316, -8.978], [-2.273, 1.482, -8.951], [-17.81, -0.003, -8.9], [-13.583, 0.413, -8.428], [-13.545, -1.598, -6.726], [-15.826, -3.057, -6.77], [-9.054, -1.599, -6.716], [-11.288, -3.132, -6.857], [-4.414, -1.653, -6.676], [-6.743, -2.949, -6.679], [-4.523, 4.753, -6.724], [-6.69, 3.165, -6.846], [-13.502, -0.111, -4.5], [-2.25, 1.58, -4.5], [-9.002, -0.111, -4.5], [-11.252, -4.744, -4.5], [-4.501, -0.111, -4.5], [-11.252, 1.58, -4.5], [-4.501, 6.213, -4.5], [-6.751, 1.58, -4.5], [-13.502, -1.581, -2.25], [-15.753, -3.051, -2.25], [-9.002, -1.581, -2.25], [-11.252, -3.051, -2.25], [-4.501, -1.581, -2.25], [-6.751, -3.051, -2.25], [-4.501, 4.744, -2.25], [-6.751, 3.273, -2.25], [-13.502, -0.111, 0.0], [-2.25, 1.58, 0.0], [-9.002, -0.111, 0.0], [-11.252, -4.744, 0.0], [-4.501, -0.111, 0.0], [-11.252, 1.58, 0.0], [-4.501, 6.213, 0.0], [-6.751, 1.58, 0.0], [-13.502, -1.581, 2.25], [-15.753, -3.051, 2.25], [-9.002, -1.581, 2.25], [-11.252, -3.051, 2.25], [-4.501, -1.581, 2.25], [-6.751, -3.051, 2.25], [-4.501, 4.744, 2.25], [-6.751, 3.273, 2.25], [-13.502, -0.111, 4.5], [-2.25, 1.58, 4.5], [-9.002, -0.111, 4.5], [-11.252, -4.744, 4.5], [-4.501, -0.111, 4.5], [-11.252, 1.58, 4.5], [-4.501, 6.213, 4.5], [-6.751, 1.58, 4.5], [-13.543, -1.464, 6.803], [-15.684, -3.045, 6.771], [-9.109, -1.594, 6.704], [-11.412, -3.068, 6.763], [-4.434, -1.808, 6.564], [-6.856, -3.022, 6.693], [-4.467, 4.712, 6.765], [-6.592, 3.142, 6.848], [-4.488, 0.066, 8.294], [-9.077, 0.327, 8.472], [-13.691, 0.188, 8.946], [-4.56, 6.154, 9.013], [-11.309, 1.826, 9.03], [-2.302, 1.578, 9.026], [-11.506, -4.594, 9.095], [-6.651, 1.492, 9.19], [-14.397, -1.344, 11.26], [-6.551, -2.963, 11.701], [-4.644, 5.158, 11.66], [-9.129, -3.916, 11.716], [-14.886, -4.142, 11.685], [-8.028, 3.434, 11.89], [-5.39, 1.378, 11.948], [-12.052, -4.1, 12.072], [-10.678, 0.351, 12.064], [-13.288, 0.137, 12.946], [-7.174, -0.455, 12.999], [-16.14, -1.474, 13.128], [-2.941, 0.22, 13.125], [-8.963, 1.585, 13.354], [-6.093, 4.131, 13.587], [-4.833, -1.544, 13.73], [-13.842, -5.757, 13.775], [-9.595, -3.371, 14.029], [-3.943, 2.587, 13.995], [-12.051, -1.777, 14.071], [-9.718, -0.826, 14.359], [-15.554, 0.658, 14.377], [-14.755, -3.452, 14.568], [-11.005, 2.743, 14.631], [-5.808, 0.608, 14.913], [-4.104, 4.875, 15.371], [-12.751, 0.79, 15.375], [-8.054, 2.876, 15.412], [-7.568, -1.442, 15.67], [-3.11, 0.65, 15.674], [-12.1, -3.672, 15.719], [-14.406, -1.409, 16.114], [-9.893, 0.823, 16.305], [-5.45, 2.766, 16.323], [-4.81, -1.464, 16.425], [-9.383, -3.466, 16.513], [-13.887, -5.624, 16.414], [-7.255, 0.704, 17.068], [-11.666, -1.36, 16.904], [-2.686, 2.862, 16.931], [-6.577, 4.914, 17.196], [-11.065, 2.866, 17.267], [-15.586, 0.644, 17.16], [-4.448, 0.706, 17.902], [-8.983, -1.379, 17.882], [-13.455, -3.498, 17.869], [-8.335, 2.812, 18.097], [-12.831, 0.728, 18.024], [-3.852, 4.913, 18.047], [-1.689, 0.704, 18.704], [-6.193, -1.381, 18.747], [-10.73, -3.527, 18.705], [-5.557, 2.828, 18.914], [-10.078, 0.733, 18.899], [-14.557, -1.387, 18.812], [-3.429, -1.387, 19.521], [-7.961, -3.509, 19.542], [-12.46, -5.628, 19.477], [-2.818, 2.82, 19.674], [-7.297, 0.712, 19.751], [-11.809, -1.368, 19.627], [-5.173, 4.924, 20.35], [-9.688, 2.822, 20.349], [-14.223, 0.721, 20.273], [-4.566, 0.717, 20.531], [-9.083, -1.389, 20.505], [-13.559, -3.502, 20.496], [-15.911, -1.388, 21.088], [-6.924, 2.828, 21.156], [-11.434, 0.706, 21.157], [-1.801, 0.715, 21.328], [-6.337, -1.416, 21.379], [-10.811, -3.477, 21.304], [-4.176, 2.821, 22.052], [-8.68, 0.685, 21.997], [-13.192, -1.371, 21.904], [-12.537, -5.597, 22.18], [-3.555, -1.386, 22.203], [-8.089, -3.534, 22.226], [-14.935, -3.484, 22.728], [-5.879, 0.693, 22.801], [-10.431, -1.39, 22.775]]}}, {"contact_face": "(001)", "contact_strains_percent": [3.6, 1.2], "area_angstrom2": 113.9, "formula": "Cd44Ge77Se26Te21Ti41", "electron_barrier_eV": -0.24, "hole_barrier_eV": 1.33, "interface_energy_J_per_m2": 1.13, "k_mesh": [4, 2, 1], "largest_force_eV_per_angstrom": 0.052, "relaxation_settled": true, "thickest_mixed_layer_angstrom": 0.0, "contact_atoms": 118, "contact_atoms_over_3.6_angstrom_from_the_semiconductors": 91, "structure_from_the_learned_potential": {"lattice_angstrom": [[-9.002, 0.0, 0.0], [-4.501, -12.648, 0.0], [-2.267, -1.876, 42.608]], "species": ["Ge", "Ge", "Ge", "Ge", "Ge", "Ge", "Ge", "Ge", "Ge", "Ge", "Ti", "Ti", "Ti", "Ti", "Ti", "Ge", "Ge", "Ge", "Ti", "Ge", "Ge", "Ti", "Ti", "Ge", "Ge", "Ti", "Ti", "Ge", "Te", "Se", "Cd", "Se", "Se", "Se", "Cd", "Cd", "Cd", "Se", "Cd", "Te", "Te", "Te", "Cd", "Cd", "Te", "Cd", "Se", "Cd", "Se", "Cd", "Se", "Cd", "Se", "Cd", "Cd", "Te", "Cd", "Te", "Cd", "Te", "Cd", "Te", "Se", "Cd", "Se", "Cd", "Se", "Cd", "Se", "Cd", "Cd", "Te", "Cd", "Te", "Cd", "Te", "Cd", "Te", "Se", "Cd", "Se", "Cd", "Se", "Cd", "Se", "Cd", "Cd", "Te", "Cd", "Te", "Cd", "Te", "Cd", "Te", "Se", "Cd", "Se", "Cd", "Se", "Cd", "Se", "Cd", "Cd", "Te", "Cd", "Cd", "Cd", "Te", "Te", "Te", "Se", "Se", "Cd", "Cd", "Se", "Se", "Cd", "Cd", "Se", "Ti", "Ge", "Ge", "Ge", "Ti", "Ge", "Ti", "Ge", "Ti", "Ti", "Ge", "Ge", "Ti", "Ge", "Ge", "Ti", "Ti", "Ti", "Ti", "Ti", "Ge", "Ge", "Ge", "Ge", "Ge", "Ge", "Ge", "Ge", "Ge", "Ge", "Ge", "Ge", "Ge", "Ge", "Ge", "Ge", "Ge", "Ge", "Ge", "Ge", "Ti", "Ti", "Ti", "Ti", "Ti", "Ti", "Ti", "Ti", "Ti", "Ti", "Ge", "Ge", "Ge", "Ge", "Ge", "Ge", "Ge", "Ge", "Ge", "Ge", "Ge", "Ge", "Ge", "Ge", "Ge", "Ge", "Ge", "Ge", "Ge", "Ge", "Ti", "Ti", "Ti", "Ti", "Ti", "Ti", "Ti", "Ti", "Ti", "Ti", "Ge", "Ge", "Ge", "Ge", "Ge", "Ge", "Ge", "Ge", "Ge", "Ge"], "cartesian_positions_angstrom": [[-1.283, -0.844, -16.042], [-3.019, -3.676, -15.993], [-7.364, -11.136, -15.946], [-5.734, -8.529, -15.955], [-7.399, -6.144, -15.95], [-7.408, -0.909, -15.974], [-11.904, -8.649, -15.958], [-5.916, -3.396, -15.928], [-10.429, -11.056, -15.86], [-10.245, -5.845, -15.887], [-4.387, -11.107, -15.943], [-8.935, -3.409, -15.933], [-8.84, -8.583, -15.9], [-4.333, -0.989, -15.865], [-4.368, -6.03, -15.844], [-2.178, -2.266, -14.147], [-7.16, -8.661, -13.878], [-10.48, -8.482, -13.872], [-8.846, -10.938, -13.84], [-7.48, -3.629, -13.848], [-6.066, -6.054, -13.754], [-8.772, -6.227, -13.747], [-8.831, -1.025, -13.786], [-2.566, -5.998, -13.716], [-5.963, -1.014, -13.744], [-4.286, -8.296, -13.737], [-4.551, -3.475, -13.724], [-6.586, -12.22, -13.634], [-4.049, -11.013, -13.18], [-9.699, -12.03, -11.885], [-1.982, -4.071, -11.714], [-4.366, -2.661, -11.43], [-8.841, -7.492, -11.263], [-9.069, -1.956, -11.305], [-10.896, -9.339, -11.275], [-6.679, -9.19, -11.269], [-6.884, -3.578, -11.23], [-4.318, -7.86, -11.15], [-9.036, -0.288, -9.224], [-6.708, -11.06, -9.183], [-2.142, -4.768, -8.983], [-11.464, -10.942, -9.004], [-4.386, -6.384, -8.901], [-8.975, -6.488, -8.777], [-6.715, -4.854, -8.815], [-9.115, -12.404, -8.772], [-8.991, -8.044, -6.669], [-11.324, -9.357, -6.684], [-4.541, -7.911, -6.724], [-6.706, -9.483, -6.805], [-4.49, -1.539, -6.799], [-6.76, -2.984, -6.701], [-9.0, -1.521, -6.815], [-2.222, -3.02, -6.748], [-9.002, -6.435, -4.5], [-11.252, -11.068, -4.5], [-4.501, -6.435, -4.5], [-6.751, -11.068, -4.5], [-4.501, -0.111, -4.5], [-6.751, -4.744, -4.5], [-9.002, -0.111, -4.5], [-2.25, -4.744, -4.5], [-9.002, -7.905, -2.25], [-11.252, -9.375, -2.25], [-4.501, -7.905, -2.25], [-6.751, -9.375, -2.25], [-4.501, -1.581, -2.25], [-6.751, -3.051, -2.25], [-9.002, -1.581, -2.25], [-2.25, -3.051, -2.25], [-9.002, -6.435, 0.0], [-11.252, -11.068, 0.0], [-4.501, -6.435, 0.0], [-6.751, -11.068, 0.0], [-4.501, -0.111, 0.0], [-6.751, -4.744, 0.0], [-9.002, -0.111, 0.0], [-2.25, -4.744, 0.0], [-9.002, -7.905, 2.25], [-11.252, -9.375, 2.25], [-4.501, -7.905, 2.25], [-6.751, -9.375, 2.25], [-4.501, -1.581, 2.25], [-6.751, -3.051, 2.25], [-9.002, -1.581, 2.25], [-2.25, -3.051, 2.25], [-9.002, -6.435, 4.5], [-11.252, -11.068, 4.5], [-4.501, -6.435, 4.5], [-6.751, -11.068, 4.5], [-4.501, -0.111, 4.5], [-6.751, -4.744, 4.5], [-9.002, -0.111, 4.5], [-2.25, -4.744, 4.5], [-8.997, -7.966, 6.679], [-11.318, -9.322, 6.699], [-4.511, -7.812, 6.786], [-6.692, -9.289, 6.63], [-4.491, -1.649, 6.756], [-6.754, -3.153, 6.826], [-8.991, -1.631, 6.744], [-2.222, -3.101, 6.8], [-0.097, -0.119, 8.919], [-11.369, -11.065, 8.925], [-8.851, -6.548, 8.894], [-4.498, 0.176, 8.638], [-4.527, -6.394, 9.086], [-6.778, -4.674, 9.219], [-6.718, -10.934, 8.889], [-2.139, -4.95, 9.002], [-4.478, -8.107, 11.277], [-4.09, -3.256, 11.466], [-6.821, -9.483, 11.244], [-11.205, -9.678, 11.302], [-0.603, -1.566, 11.103], [-9.023, -7.865, 11.225], [-6.887, -3.1, 11.662], [-1.777, -5.096, 11.796], [-8.973, -12.506, 11.526], [-2.68, -1.365, 12.409], [-10.519, -9.119, 13.847], [-5.951, -1.323, 13.764], [-8.637, -4.242, 13.31], [-8.945, -6.778, 13.723], [-2.845, -6.682, 13.769], [-8.742, -1.489, 13.659], [-6.383, -5.749, 13.88], [-4.3, -4.06, 13.812], [-4.338, -9.152, 13.694], [-6.054, -11.917, 13.772], [-12.467, -11.628, 13.427], [-8.773, -11.532, 13.783], [-7.234, -9.172, 13.866], [-1.922, -3.016, 14.256], [-4.391, -6.627, 15.872], [-4.36, -1.617, 15.819], [-8.893, -9.193, 15.864], [-8.847, -4.095, 15.902], [-4.378, -11.677, 15.946], [-5.944, -3.971, 15.835], [-10.362, -6.478, 15.878], [-7.488, -6.763, 15.942], [-7.404, -1.625, 15.911], [-2.948, -9.232, 15.947], [-10.504, -11.637, 15.728], [-7.453, -11.807, 15.947], [-5.759, -9.067, 15.904], [-3.095, -4.239, 16.085], [-1.211, -1.407, 15.994], [-8.123, -10.379, 18.053], [-3.613, -7.799, 18.065], [-8.113, -5.336, 18.07], [-3.626, -2.704, 18.089], [-12.59, -12.905, 18.085], [-9.687, -12.965, 17.958], [-5.196, -10.493, 18.074], [-9.693, -7.95, 18.026], [-5.224, -5.4, 18.016], [-0.674, -2.919, 18.069], [-6.644, -2.858, 18.084], [-6.636, -12.951, 18.108], [-11.137, -10.466, 18.07], [-6.627, -7.903, 18.085], [-2.106, -5.384, 18.116], [-6.647, -10.422, 20.205], [-11.13, -7.894, 20.196], [-6.63, -5.367, 20.211], [-2.138, -2.838, 20.208], [-11.113, -12.958, 20.191], [-5.186, -2.876, 20.22], [-5.174, -13.014, 20.234], [-9.674, -10.464, 20.219], [-5.178, -7.941, 20.234], [-9.667, -5.425, 20.245], [-8.145, -12.9, 20.198], [-3.599, -10.355, 20.214], [-8.12, -7.862, 20.215], [-3.633, -5.315, 20.202], [-8.11, -2.792, 20.216], [-5.84, -11.622, 22.356], [-10.366, -9.109, 22.374], [-5.876, -6.587, 22.385], [-1.355, -4.037, 22.36], [-5.896, -1.53, 22.369], [-2.948, -1.62, 22.333], [-11.918, -11.738, 22.349], [-7.418, -9.21, 22.369], [-2.924, -6.682, 22.346], [-7.421, -4.152, 22.378], [-4.418, -4.107, 22.367], [-8.865, -1.574, 22.381], [-8.895, -11.693, 22.372], [-4.38, -9.158, 22.392], [-8.882, -6.638, 22.391], [-4.379, -11.707, 24.493], [-8.884, -9.185, 24.497], [-4.363, -6.649, 24.489], [-8.914, -4.097, 24.496], [-4.402, -1.552, 24.46], [-2.935, -4.173, 24.474], [-7.425, -1.601, 24.595], [-7.422, -11.762, 24.498], [-2.921, -9.217, 24.552], [-7.454, -6.712, 24.563], [-1.362, -1.495, 24.479], [-10.375, -11.65, 24.511], [-5.839, -9.082, 24.551], [-10.368, -6.57, 24.54], [-5.875, -4.032, 24.536]]}, "structure_relaxed_in_r2scan": {"lattice_angstrom": [[-9.002, 0.0, 0.0], [-4.501, -12.648, 0.0], [-2.239, -1.888, 42.675]], "species": ["Ge", "Ge", "Ge", "Ge", "Ge", "Ge", "Ge", "Ge", "Ge", "Ge", "Ti", "Ti", "Ti", "Ti", "Ti", "Ge", "Ge", "Ge", "Ti", "Ge", "Ge", "Ti", "Ti", "Ge", "Ge", "Ti", "Ti", "Ge", "Te", "Se", "Cd", "Se", "Se", "Se", "Cd", "Cd", "Cd", "Se", "Cd", "Te", "Te", "Te", "Cd", "Cd", "Te", "Cd", "Se", "Cd", "Se", "Cd", "Se", "Cd", "Se", "Cd", "Cd", "Te", "Cd", "Te", "Cd", "Te", "Cd", "Te", "Se", "Cd", "Se", "Cd", "Se", "Cd", "Se", "Cd", "Cd", "Te", "Cd", "Te", "Cd", "Te", "Cd", "Te", "Se", "Cd", "Se", "Cd", "Se", "Cd", "Se", "Cd", "Cd", "Te", "Cd", "Te", "Cd", "Te", "Cd", "Te", "Se", "Cd", "Se", "Cd", "Se", "Cd", "Se", "Cd", "Cd", "Te", "Cd", "Cd", "Cd", "Te", "Te", "Te", "Se", "Se", "Cd", "Cd", "Se", "Se", "Cd", "Cd", "Se", "Ti", "Ge", "Ge", "Ge", "Ti", "Ge", "Ti", "Ge", "Ti", "Ti", "Ge", "Ge", "Ti", "Ge", "Ge", "Ti", "Ti", "Ti", "Ti", "Ti", "Ge", "Ge", "Ge", "Ge", "Ge", "Ge", "Ge", "Ge", "Ge", "Ge", "Ge", "Ge", "Ge", "Ge", "Ge", "Ge", "Ge", "Ge", "Ge", "Ge", "Ti", "Ti", "Ti", "Ti", "Ti", "Ti", "Ti", "Ti", "Ti", "Ti", "Ge", "Ge", "Ge", "Ge", "Ge", "Ge", "Ge", "Ge", "Ge", "Ge", "Ge", "Ge", "Ge", "Ge", "Ge", "Ge", "Ge", "Ge", "Ge", "Ge", "Ti", "Ti", "Ti", "Ti", "Ti", "Ti", "Ti", "Ti", "Ti", "Ti", "Ge", "Ge", "Ge", "Ge", "Ge", "Ge", "Ge", "Ge", "Ge", "Ge"], "cartesian_positions_angstrom": [[-1.353, -0.835, -16.048], [-3.004, -3.733, -15.949], [-7.386, -11.087, -15.969], [-5.771, -8.545, -15.918], [-7.335, -6.132, -15.934], [-7.444, -0.906, -15.94], [-11.901, -8.605, -15.938], [-5.96, -3.415, -15.913], [-10.41, -11.048, -15.895], [-10.242, -5.883, -15.883], [-4.459, -11.12, -15.939], [-8.988, -3.396, -15.926], [-8.852, -8.514, -15.932], [-4.36, -0.99, -15.893], [-4.378, -6.049, -15.852], [-2.263, -2.226, -14.144], [-7.246, -8.595, -13.866], [-10.438, -8.519, -13.85], [-8.879, -10.958, -13.829], [-7.574, -3.631, -13.836], [-6.007, -6.046, -13.769], [-8.742, -6.203, -13.702], [-8.886, -1.034, -13.801], [-2.558, -6.064, -13.716], [-5.946, -1.087, -13.741], [-4.293, -8.27, -13.693], [-4.598, -3.449, -13.711], [-6.585, -12.154, -13.645], [-4.045, -11.019, -13.182], [-9.676, -12.139, -11.889], [-1.861, -4.181, -11.808], [-4.302, -2.852, -11.374], [-8.803, -7.428, -11.24], [-9.084, -1.911, -11.267], [-10.838, -9.387, -11.324], [-6.668, -9.199, -11.328], [-6.901, -3.461, -11.211], [-4.29, -7.877, -11.138], [-9.049, -0.275, -9.188], [-6.718, -11.049, -9.187], [-2.115, -4.776, -8.982], [-11.448, -10.951, -9.004], [-4.379, -6.369, -8.923], [-8.971, -6.498, -8.724], [-6.718, -4.853, -8.819], [-9.113, -12.444, -8.836], [-8.978, -8.066, -6.626], [-11.321, -9.354, -6.708], [-4.532, -7.902, -6.717], [-6.686, -9.478, -6.823], [-4.479, -1.531, -6.804], [-6.746, -2.985, -6.727], [-8.994, -1.529, -6.785], [-2.219, -3.028, -6.779], [-9.002, -6.435, -4.5], [-11.252, -11.068, -4.5], [-4.501, -6.435, -4.5], [-6.751, -11.068, -4.5], [-4.501, -0.111, -4.5], [-6.751, -4.744, -4.5], [-9.002, -0.111, -4.5], [-2.25, -4.744, -4.5], [-9.002, -7.905, -2.25], [-11.252, -9.375, -2.25], [-4.501, -7.905, -2.25], [-6.751, -9.375, -2.25], [-4.501, -1.581, -2.25], [-6.751, -3.051, -2.25], [-9.002, -1.581, -2.25], [-2.25, -3.051, -2.25], [-9.002, -6.435, 0.0], [-11.252, -11.068, 0.0], [-4.501, -6.435, 0.0], [-6.751, -11.068, 0.0], [-4.501, -0.111, 0.0], [-6.751, -4.744, 0.0], [-9.002, -0.111, 0.0], [-2.25, -4.744, 0.0], [-9.002, -7.905, 2.25], [-11.252, -9.375, 2.25], [-4.501, -7.905, 2.25], [-6.751, -9.375, 2.25], [-4.501, -1.581, 2.25], [-6.751, -3.051, 2.25], [-9.002, -1.581, 2.25], [-2.25, -3.051, 2.25], [-9.002, -6.435, 4.5], [-11.252, -11.068, 4.5], [-4.501, -6.435, 4.5], [-6.751, -11.068, 4.5], [-4.501, -0.111, 4.5], [-6.751, -4.744, 4.5], [-9.002, -0.111, 4.5], [-2.25, -4.744, 4.5], [-9.009, -7.985, 6.641], [-11.34, -9.314, 6.711], [-4.512, -7.792, 6.775], [-6.681, -9.27, 6.627], [-4.499, -1.643, 6.738], [-6.759, -3.151, 6.845], [-8.994, -1.632, 6.716], [-2.227, -3.089, 6.808], [-0.145, -0.131, 8.912], [-11.399, -11.083, 8.896], [-8.904, -6.508, 8.818], [-4.504, 0.184, 8.625], [-4.554, -6.372, 9.099], [-6.817, -4.678, 9.209], [-6.721, -10.904, 8.875], [-2.182, -4.911, 8.998], [-4.459, -8.107, 11.242], [-4.23, -3.238, 11.481], [-6.871, -9.395, 11.234], [-11.205, -9.744, 11.32], [-0.582, -1.637, 11.046], [-9.082, -7.806, 11.16], [-6.967, -2.98, 11.67], [-1.767, -5.11, 11.812], [-8.915, -12.484, 11.446], [-2.676, -1.421, 12.356], [-10.455, -9.161, 13.824], [-5.918, -1.25, 13.776], [-8.613, -4.269, 13.364], [-8.918, -6.815, 13.691], [-2.881, -6.66, 13.754], [-8.789, -1.446, 13.659], [-6.357, -5.748, 13.844], [-4.286, -4.073, 13.817], [-4.304, -9.073, 13.66], [-6.146, -12.079, 13.801], [-12.608, -11.575, 13.39], [-8.761, -11.562, 13.72], [-7.286, -9.193, 13.844], [-1.923, -3.014, 14.224], [-4.367, -6.656, 15.882], [-4.382, -1.629, 15.831], [-8.889, -9.173, 15.889], [-8.861, -4.073, 15.936], [-4.415, -11.676, 15.922], [-5.91, -4.004, 15.848], [-10.384, -6.541, 15.865], [-7.479, -6.769, 15.92], [-7.365, -1.642, 15.878], [-2.913, -9.193, 15.915], [-10.497, -11.62, 15.707], [-7.476, -11.801, 15.961], [-5.762, -9.074, 15.854], [-3.033, -4.278, 16.05], [-1.179, -1.415, 15.994], [-8.125, -10.398, 18.069], [-3.617, -7.837, 18.078], [-8.107, -5.355, 18.077], [-3.603, -2.766, 18.072], [-12.585, -12.938, 18.066], [-9.665, -12.966, 17.973], [-5.171, -10.467, 18.066], [-9.668, -7.925, 18.049], [-5.205, -5.393, 18.022], [-0.658, -2.903, 18.095], [-6.638, -2.866, 18.085], [-6.628, -12.964, 18.12], [-11.142, -10.459, 18.055], [-6.622, -7.912, 18.08], [-2.096, -5.388, 18.133], [-6.632, -10.429, 20.223], [-11.127, -7.892, 20.223], [-6.622, -5.368, 20.241], [-2.136, -2.838, 20.235], [-11.114, -12.96, 20.215], [-5.142, -2.852, 20.228], [-5.146, -12.987, 20.25], [-9.657, -10.448, 20.232], [-5.151, -7.914, 20.254], [-9.632, -5.406, 20.266], [-8.146, -12.929, 20.218], [-3.608, -10.393, 20.226], [-8.123, -7.882, 20.237], [-3.636, -5.349, 20.233], [-8.108, -2.825, 20.246], [-5.849, -11.661, 22.391], [-10.371, -9.143, 22.4], [-5.885, -6.617, 22.419], [-1.356, -4.07, 22.398], [-5.892, -1.559, 22.388], [-2.907, -1.588, 22.378], [-11.897, -11.718, 22.384], [-7.397, -9.189, 22.399], [-2.889, -6.658, 22.393], [-7.39, -4.136, 22.423], [-4.409, -4.112, 22.397], [-8.869, -1.576, 22.41], [-8.882, -11.695, 22.399], [-4.374, -9.163, 22.422], [-8.878, -6.642, 22.429], [-4.383, -11.702, 24.554], [-8.876, -9.21, 24.552], [-4.357, -6.659, 24.534], [-8.897, -4.087, 24.563], [-4.399, -1.561, 24.495], [-2.917, -4.148, 24.528], [-7.394, -1.59, 24.62], [-7.387, -11.734, 24.556], [-2.897, -9.192, 24.581], [-7.432, -6.703, 24.614], [-1.358, -1.53, 24.541], [-10.377, -11.681, 24.551], [-5.856, -9.136, 24.598], [-10.362, -6.584, 24.6], [-5.867, -4.091, 24.607]]}}], "notes_on_the_results": {"notes": ["at electron barriers under 0.14 eV the Fermi level is inside r²SCAN's own conduction band, whose electrons may hold the barrier up", "the search could add or remove atoms at the chemical potentials given, as if from a reservoir, and the interface energy includes what that gained; had the two crystals been their only source, with pure elements left over or the alloy's proportions shifted, the same cells would give 1.24 J/m², or less if those elements reacted in turn"]}, "run_times": ["structure search with the learned potential PET-MAD, 8 runs (183 to 217 atoms): 619 to 1,195 s each on 16 vCPUs (AMD EPYC, Intel Xeon).", "r²SCAN relaxation in our DFT code, 4 runs (188 to 209 atoms): 336 to 694 s each on 60 vCPUs (Intel Xeon).", "r²SCAN single point in our DFT code (188 atoms): 1,268 s on 60 vCPUs (Intel Xeon).", "r²SCAN single point in our DFT code, 3 runs (188 to 209 atoms): 194 to 472 s each on 60 vCPUs (AMD EPYC, Intel Xeon)."]}